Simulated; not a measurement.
{"formula": "MnRuP", "space_group": "Pnma", "property": "Mössbauer parameters", "of": {"nucleus": "99Ru"}, "method": {"name": "r²SCAN", "program": "dft", "known_error": "In our tests its isomer shifts missed 11 measured ones by 0.06 mm/s on average, of a range of 1.9."}, "notes": ["The parameters are for atoms at rest. Velocities are for the γ ray of 89.4 keV. The coupling is eQVzz, for the excited level's tabulated quadrupole moment Q of +231 mb (Stone, IAEA, INDC(NDS)-0833, 2021).", "The hyperfine field rests on the calculated magnetic order, leaves out its orbital and dipolar parts, which can be as large, and isn't given as a value. In our tests on two oxides, with parallel spins, it was 0.9 and 2.9 times the measured one.", "The isomer shift is against Ru metal, from the density at the nucleus by a straight line that is fitted to the measured shifts of 11 sites. Four of those are complex ions, which we calculated in salts of our own choice. We haven't compared this nucleus's calculated couplings with measured ones.", "The gradients are those of the magnetic state, whose order, uneven filling of the orbitals or slight distortion can give a site a gradient or an asymmetry that the structure's symmetry forbids.", "A range runs over a site's atoms, which the magnetic state makes differ.", "The remaining notes are on the crystal's structure and ground state.", "r²SCAN can give a metal moments that are too large, or that the real one lacks, and can choose the wrong order.", "r²SCAN's large moments on Mn made several metals' volumes over 5% too large in our tests."], "caution": "The crystal's structure or ground state is in some doubt; see the notes after the results.", "values": {"sites": {"Ru": {"isomer_shift_mm_per_s": -0.34, "quadrupole_coupling_mm_per_s": {"from": -0.27, "to": -0.25}, "Vzz_1e21_V_per_m2": {"from": -3.52, "to": -3.26}, "asymmetry": {"from": 0.37, "to": 0.7}, "contact_hyperfine_field_T": null}}}, "structure": {"cell": {"a": 6.225, "b": 3.721, "c": 6.99}, "sites": [["Mn", "4c", 0.0232, 0.25, 0.1677], ["Ru", "4c", 0.1564, 0.25, 0.5637], ["P", "4c", 0.2826, 0.25, 0.8714]], "relaxed_in": "r²SCAN", "starting_structure": "a calculated one, made by putting other elements into a structure from the Materials Project or the Crystallography Open Database and relaxing it with the learned potential PET-OMat"}, "ground_state": {"method": "r²SCAN", "program": "dft", "energy_above_hull_meV_per_atom": 0, "magnetic_order": "antiferromagnetic"}, "notes_on_the_results": {"notes": ["At Ru the calculation gives a contact hyperfine field of size 0.9 to 12.9 T.", "By Löwdin's projections, Ru's d orbitals hold 7.59 electrons, and dxy + dx²−y² − (dxz + dyz)/2 − dz² is +0.01, with z along the axis of Vzz. These counts move charge from anions to cations, so they compare only between sites with like neighbours, and to about 0.03 electron. A positive imbalance makes Vzz more positive, but uneven p orbitals, which aren't counted, often outweigh it.", "The remaining notes are on the crystal's structure and ground state.", "The ground state's bands, in r²SCAN, touch or overlap only slightly, and that functional can close a real gap."]}, "run_times": {"this_property": ["r²SCAN single point with electric field gradients, 2 runs (24 atoms, spin-polarised): 1.9 min (294 k-points) and 3.4 min (550 k-points) on 16 vCPUs (AMD EPYC).", "r²SCAN single point (24 atoms, 294 k-points, spin-polarised): 2.4 min on 16 vCPUs (AMD EPYC).", "Together these used 2.1 vCPU-hours."]}}